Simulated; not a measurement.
{"formula": "Sc6IrSb2", "space_group": "P-62m", "property": "surface energy and work function", "of": {"face": "(0 0 0 1)", "terminations": ["Sc3Sb2, with Sc3Ir at 1.97 Å beneath it as cut", "Sc3Ir, with Sc3Sb2 at 1.97 Å beneath it as cut"]}, "method": {"name": "r²SCAN on a slab", "program": "dft", "known_error": "In our r²SCAN tests on four faces of Fe and Ni, work functions were 0.25 to 1.0 eV too low, and Fe's mean surface energy matched measurement; other magnets' are untested."}, "notes": ["The slab was started in the crystal's magnetic order, and no other was tried at the face.", "The surface stress is rough: in our test on one face of a metal, it went from 0.8 to 1.9 N/m with the mesh and the thickness.", "The moments are sizes, for each element's outermost atoms, however deep those lie. Each is within a sphere whose radius is about 0.4 of its atom's shortest bond, so a change in that bond at the face changes the value by that alone.", "The cut breaks 17.6 Sc–Sc (3.29 to 3.45 Å), 11.7 Sc–Sb (3.08 Å) and 5.9 Sc–Ir (2.69 Å) bonds per nm², for the two new faces together.", "The slab's two sides differ, so its energy and stress are their means, and any pair of numbers is in the order of the terminations.", "The slab is bare and stoichiometric. A learned potential (PET-OMat) chose its cut and starting positions, from which r²SCAN relaxed it, with its middle held. A reconstruction may have been missed, and no other thickness was tried.", "The values leave out spin–orbit coupling."], "caution": "The crystal's structure or ground state is in some doubt; see the notes after the results.", "values": {"mean_surface_energy_J_per_m2": 1.31, "work_function_eV": [3.47, 3.3], "mean_tensile_surface_stress_averaged_over_directions_N_per_m": 0.9, "outer_atoms_move_out_from_slab_middle_A": [{"Sc": -0.08, "Sb": -0.02}, {"Sc": -0.08, "Ir": -0.26}], "moment_within_spheres_of_topmost_atoms_μB": [{"Sc": 0.03}, {"Sc": 0.13}], "their_moment_within_spheres_in_the_crystal_μB": [{"Sc": 0.22}, {"Sc": 0.34}]}, "structure": {"cell": {"a": 7.682, "c": 3.946}, "sites": [["Sc", "3f", 0.3928, 0, 0], ["Sc", "3g", 0.7611, 0, 0.5], ["Ir", "1a", 0, 0, 0], ["Sb", "2d", "1/3", "2/3", 0.5]], "relaxed_in": "r²SCAN", "starting_structure": "a calculated one, made by putting other elements into a structure from the Materials Project or the Crystallography Open Database and relaxing it with the learned potential PET-OMat", "slab": {"atoms": 27, "thickness_A": 11.8, "surface_cell": {"a": 7.68, "b": 7.68, "gamma": 120.0}}}, "ground_state": {"method": "r²SCAN", "program": "dft", "energy_above_hull_meV_per_atom": 5, "magnetic_order": "ferromagnetic", "kind_of_order_is_decided_in_this_method": false}, "notes_on_the_results": {"notes": ["The remaining notes are on the crystal's structure and ground state.", "The magnetic order is undecided, since the lowest states are too close to rank with confidence. DFT often gives a metal weak moments that the real one lacks, so this one's may not be real."]}, "run_times": {"this_property": ["The learned potential PET-OMat, first guess at the structure, which DFT may not use (9 atoms): 10 s on 4 vCPUs (AMD EPYC).", "The learned potential PET-OMat, screening and relaxations of candidate slabs, 3 runs (at most 96 atoms): from 31 s (1 face) to 4.3 min (10 faces) on 16 vCPUs (AMD EPYC), summing to 5.9 min.", "r²SCAN relaxation in a fixed cell, 4 runs (spin-polarised, cell with vacuum): from 1.8 min (18 atoms, 50 k-points, 6 steps) to 8.9 min (27 atoms, 25 k-points, 7 steps) on 16 vCPUs (Intel Xeon), summing to 23 min.", "r²SCAN single point, 6 runs (spin-polarised): from 53 s (9 atoms, 1,088 k-points) to 5.0 min (27 atoms, 64 k-points, cell with vacuum) on 16 vCPUs (Intel Xeon), summing to 17 min.", "Together these used 12 vCPU-hours.", "These runs were for 3 cuts of its faces together."]}}